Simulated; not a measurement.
{"property": "adsorption energy", "adsorbate": "CF3", "adsorbate_name": "trifluoromethyl radical", "adsorbate_formula": "CF3", "surface": "bare W(110)", "series": ["Adsorption of CFx on bare W(110), changing the number of F", "Adsorption of CF3 on the close-packed faces of bare metals, changing the metal", "Adsorption of CF3 on the metals, nitrides and oxides that meet in selective deposition, changing the surface"], "definition": "The energy of the slab with one adsorbate, less those of the relaxed clean slab and the free adsorbate, so that a negative one means binding. It has no zero-point, thermal or spin–orbit term.", "method": "Plane-wave PAW DFT, with a dipole correction and Gaussian smearing of 0.2 eV, extrapolated to none. r²SCAN+rVV10 relaxed the slabs at a cutoff of 570 eV with a Γ-centred 3×3 mesh. rev-vdW-DF2 and vdW-DF2 each relaxed the lowest structure and its references again, with no search of its own (so a looser form may be lower in it) and with the slab scaled to its own lattice, at 510 eV (570 for vdW-DF2). The free adsorbate is in a box, at Γ with 0.01 eV of smearing. The DFT code's cutoffs are the middle of a smooth edge, and its single points have its search for lower electronic states. The slab's runs have no spin, and that with the adsorbate was tested for a magnetic state.", "slab": "The slab was cut from the bulk crystal, with 4 atomic layers. The lowest 2 are held at the bulk's places. Its cell has 64 W, and one adsorbate on one side, which is 0.88 per nm².", "search": "The learned potential PET-MAD with D3 and another learned potential proposed poses from 208 starts and 48 further moves. DFT took a few steps in 13 trials, and went on to relax 5. The search was for the whole molecule, and didn't look for its reactions, whose products may lie much lower. Starts were put in contact, so a barrier may lie between the gas and a structure here.", "known_errors": "Against 21 measured energies of atoms, CH₃, CO and NO on late transition metals, most at a higher coverage than ours, r²SCAN+rVV10 failed our check. It missed them by 0.55 eV on average (23% of their mean), always binding too strongly, and changes between like cases by 0.14 eV (38%). The other methods' errors in the energies were 20% in rev-vdW-DF2, 8% in vdW-DF2 and 8% in RPBE. For CO and NO alone r²SCAN+rVV10's error was 51%, and it put CO on another site on 4 of 5 metals where it is measured on top. None of those adsorbates had F. Against the RPA on its own structures, on Cu, Ru, Mo and TiN, r²SCAN+rVV10 bound molecules more strongly by 0.42 eV on average (44%, in 38 cases), and atoms and radicals by 0.45 eV (12%, in 17). rev-vdW-DF2 did so by 21% and 13%. In 70 random cases, two searches that were at least as thorough as this one differed by over 0.05 eV in five (by up to 1.2 eV, or about 50%), and in a sixth only one of them found a minimum with the molecule whole. So a lower structure is missed in a few per cent or more. In 25 cases, 1.3 to 2 times the area moved the energy by 0.02 eV on average (1%), and 0.19 at most. On ten metallic faces two more held layers moved CO's and O's energies by 0.06 eV on average (2%), and by 0.13 at most.", "adsorption_energy_eV": {"r²SCAN+rVV10": -2.61, "rev-vdW-DF2": -2.52, "vdW-DF2": -2.29}, "agreement": "The 3 functionals agree on the sign. They span 0.32 eV, or 12% of r²SCAN+rVV10's value.", "lower_product_from_another_start": {"about": "So in r²SCAN+rVV10 the whole adsorbate is at best metastable. The barrier to this wasn't calculated and may be high, and other products may lie lower.", "binding": "It is split into CF (bonded to the surface's W) and 2 × F (bonded to the surface's W). Within the adsorbate 2 C–F bonds opened.", "energy_from_the_same_zero_eV": {"r²SCAN+rVV10": -6.33, "rev-vdW-DF2": -5.99, "vdW-DF2": -5.89}}, "in_r²SCAN+rVV10": {"geometry": {"about": "A bond here is a distance within 0.4 Å of the sum of two covalent radii, or 0.3 Å with H.", "binding": "Its C is bonded to 1 W of the surface; 2 of its F are each bonded to 1 W of the surface.", "bonds_to_the_surface": {"adsorbate C (which had bonds to 3 F) to surface W": {"ang": [2.21], "bond_index_ICOBI": [0.56]}, "adsorbate F (which had bonds to 1 C) to surface W": {"ang": [2.35, 2.35], "bond_index_ICOBI": [0.15, 0.15]}}, "height_of_its_lowest_C_over_the_outermost_W_ang": 2.07, "its_most_changed_bonds_free_and_adsorbed_ang": {"C–F": [[1.32, 1.447], [1.32, 1.447], [1.32, 1.323]]}, "angles_free_and_adsorbed_deg": {"at its bonded C": [[111.2, 111.2, 111.2], [99.5, 103.3, 103.3]]}, "largest_move_in_the_slab_but_for_H_ang": {"W": 0.07}, "shortest_distance_to_its_periodic_images_ang": 9.0}, "parts_of_the_energy_eV": {"straining_the_slab": 0.08, "straining_the_adsorbate": 0.92, "joining_the_two_in_those_shapes": -3.61}, "rVV10's_term_within_the_whole_eV": -0.29, "bader_charges_e": {"net_on_the_adsorbate's_atoms": -0.72, "at_its_closest_bonds_before_and_after": {"adsorbate C (which had bonds to 3 F)": [1.99, 1.28], "adsorbate F (which had bonds to 1 C)": [-0.66, -0.66], "surface W": [-0.06, 0.24]}}, "dipole_of_the_free_adsorbate_debye": 0.27, "work_function_clean_and_covered_eV": [4.99, 5.01], "d_band_centre_of_the_clean_site_from_the_fermi_level_eV": {"W": 0.0}, "moments_muB": {"free_adsorbate": 1.0, "clean_slab": 0.0, "slab_with_the_adsorbate": 0.0, "of_which_on_the_adsorbate_by_hirshfeld": 0.0}, "vibrations": {"about": "Harmonic and unscaled. The slab is fixed. Modes against the surface are rough, and those under 100 cm⁻¹ aren't listed.", "free_per_cm": [1230, 1227, 1079, 700, 505, 505], "adsorbed_per_cm": [1141, 823, 720, 625, 462, 460, 252, 248, 196, 116, 104], "change_of_zero_point_energy_on_adsorption_eV": 0.0}, "structure": {"about": "In Å, from the slab's nearest atom, with z along the outward normal.", "cell_ang": [[10.951, 0.0, 0.0], [-3.65, 10.325, 0.0], [0.0, 0.0, 24.0]], "adsorbate": ["C -0.77 0.55 2.00", "F -0.88 1.97 2.23", "F -2.15 0.17 2.23", "F -0.16 0.11 3.09"], "nearest_atoms_of_the_slab": ["W 0.00 0.00 0.00", "W -2.78 0.01 -0.03", "W -0.94 2.62 -0.03", "W -1.84 -2.59 -0.09", "W 1.83 2.60 -0.09", "W -3.68 2.60 -0.09", "W -5.50 0.01 -0.07", "W -1.84 5.18 -0.07", "W 2.72 0.02 -0.07", "W 0.89 -2.57 -0.07"]}}, "as_the_other_functionals_relaxed_it": {"rev-vdW-DF2": {"lattice_longer_by_percent": 0.3, "bond_from_its_C_to_W_ang": 2.22}, "vdW-DF2": {"lattice_longer_by_percent": 2.7, "bond_from_its_C_to_W_ang": 2.27}}, "orbital_levels_from_the_vacuum_eV": {"about": "An empty level within 1.2 eV of the vacuum is left out.", "r²SCAN+rVV10": {"free_adsorbate": {"highest_filled": -6.77, "lowest_empty": -2.92}}}, "runs_below": "They are those on the slab with its adsorbate, and any that ran out of memory. The references' had like inputs, and are left out with their warnings. The first steps were stopped after six on purpose, which the DFT code can call a failure.", "run_times": ["relaxations with a learned potential, and not DFT (68 atoms): 29 s on one shared H100.", "search for poses with the learned potential PET-MAD-S 1.6.0 and D3 (68 atoms): 519 s on 16 vCPUs (AMD EPYC).", "r²SCAN+rVV10 first steps from several poses in the DFT code, 2 runs (68 atoms): 1,297 to 1,597 s each on 16 vCPUs (Intel Xeon).", "r²SCAN+rVV10 first steps from several poses in the DFT code, 2 runs (68 atoms): 504 to 668 s each on 8 vCPUs (AMD EPYC).", "r²SCAN+rVV10 relaxation, 3 runs (68 atoms): 470 to 2,209 s each on 8 vCPUs (AMD EPYC, Intel Xeon).", "r²SCAN+rVV10 forces at displaced structures, for vibrations, in the DFT code (68 atoms): 2,422 s on 8 vCPUs (AMD EPYC).", "r²SCAN+rVV10 single point (68 atoms): 821 s on 16 vCPUs (AMD EPYC).", "r²SCAN+rVV10 single point (68 atoms): 271 s on 8 vCPUs (AMD EPYC).", "rev-vdW-DF2 relaxation, 2 runs (68 atoms): 178 to 189 s each on 8 vCPUs (AMD EPYC, Intel Xeon).", "rev-vdW-DF2 single point, 2 runs (68 atoms): 115 to 123 s each on 8 vCPUs (AMD EPYC).", "vdW-DF2 relaxation, 2 runs (68 atoms): 222 to 288 s each on 8 vCPUs (AMD EPYC).", "vdW-DF2 single point, 2 runs (68 atoms): 83 to 246 s each on 8 vCPUs (AMD EPYC, Intel Xeon)."]}